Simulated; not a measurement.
{"formula": "La2YRhO6", "space_group": "P2_1/c", "property": "point defect", "of": {"defect": "interstitial O"}, "method": {"name": "HSE06 supercell at one k-point, with the atoms held where r²SCAN left them after a search in PBEsol, and corrected for its size", "program": "VASP 6.6.1, with our DFT code for the band gap and the permittivities, and pydefect 0.10.1 for the correction"}, "notes": ["Charges from 0 to −2 were calculated, in a supercell of 80 atoms whose images lie 11.4 Å apart. There, at one mean-value k-point, away from Γ, VASP relaxed nine defect structures with PBEsol, and then, with r²SCAN, the best at each charge that the defect held. A relaxation stops, often at its first step in the second functional, once it is predicted to gain under 4 meV more in the first or 8 meV in the second, and that gain is counted. One that runs out of steps may have up to 50 meV left. The size correction (after Kumagai and Oba) uses a static permittivity of 21 to 23 by axis.", "Only its likeliest places were calculated, so a lower one may have been missed. Only the nearest neighbours are listed, so longer bonds may be left out.", "In such a compound of Rh, HSE06's gap may be too wide as well as too narrow, and the levels' depths err with it.", "The remaining notes are on the crystal's structure and ground state.", "In our tests on compounds of Rh, Ir, Pd, Pt or Au with oxygen or a halogen, the gap in r²SCAN was typically 30 to 50% narrower than HSE06's, which may itself be too wide."], "caution": "Some of these results are doubtful; see the notes after them.", "structure": {"cell": {"a": 5.712, "b": 5.904, "c": 9.88, "beta": 124.25}, "sites": [["La", "4e", 0.2673, 0.0536, 0.7509], ["Y", "2a", 0, 0, 0], ["Rh", "2d", 0.5, 0, 0.5], ["O", "4e", 0.1536, 0.0382, 0.2612], ["O", "4e", 0.2649, 0.6949, 0.0554], ["O", "4e", 0.3678, 0.2098, 0.0563]], "relaxed_in": "r²SCAN", "starting_structure": "a calculated one from the Alexandria database"}, "values": {"host_band_gap_eV": 3.63, "stable_charges": [0, -2], "further_charges_may_be_stable": true, "transition_levels": [{"charges": "0/-2", "above_valence_band_eV": 1.56, "below_conduction_band_eV": 2.07}]}, "ground_state": {"method": "r²SCAN", "program": "our DFT code", "energy_above_hull_meV_per_atom": 32, "magnetic_order": "none"}, "notes_on_the_results": {"notes": ["VASP then ran HSE06 on four of the defect's structures and on the perfect cell, with the atoms held. Those are the states that were stable in r²SCAN or might become so, and the hybrid hasn't tested any other charge. The valence-band top is the perfect cell's highest level, moved by r²SCAN's step from its k-point to the true top, and the gap of 3.6 eV is HSE06's by our DFT code.", "As the Fermi level rises through the gap, the defect's charge goes from 0 to −2. (0/−2) lies 1.56 eV above the valence-band top and 2.07 eV below the conduction-band bottom. It takes more than one electron at once (negative U), and there the charge −1 lies 0.23 eV higher. No positive state was found to be stable in the gap.", "Counting from the valence-band top, the study from r²SCAN's energies, in the same gap, has (0/−2) at 1.47 eV.", "At a charge of −2, it has 2 La at 2.13 to 2.22 Å, 1 Y at 2.16 Å and 3 O at 2.36 to 2.51 Å, and one O atom has moved 0.8 Å away from it. At a charge of 0, it has 1 O at 1.52 Å.", "At a charge of 0, HSE06 leaves a force of 1.6 eV/Å, net of any in the perfect cell, on an atom, so that state might gain up to some tenths of an eV by relaxing.", "No run was made at a positive charge, since the search stops where PBEsol shows no level of the defect's own for more holes, so such a state isn't ruled out."], "on_the_method": {"known_error": "This sort of defect wasn't checked systematically, but donors' levels deeper than 0.1 eV were 0.3 eV from measured ones on average, and anion vacancies' 0.5 eV."}}, "run_times": {"this_property": ["Our DFT code, r²SCAN single point (20 atoms, 36 k-points): 19 s on 4 vCPUs (Intel Xeon).", "Our DFT code, HSE06 single point with band energies (20 atoms, 36 k-points, bands at 6 k-points): 3.5 min on 16 vCPUs (Intel Xeon).", "Our DFT code, r²SCAN single point with band energies (20 atoms, 80 k-points, bands at 4 k-points): 24 s on 4 vCPUs (Intel Xeon).", "Our DFT code, r²SCAN DFPT Γ-point phonons, permittivity and Born charges with their ground state (20 atoms, 60 k-points, further k-points of its own for the field's response): 96 s on 16 vCPUs (Intel Xeon).", "pydefect, finite-size charge corrections, 18 runs: 1 to 3 s each on 4 vCPUs, summing to 42 s.", "Its runs, timed or not, include those on the perfect crystal, and the semilocal search for the defect's structures."]}}